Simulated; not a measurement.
{"series": "Loss of a proton from Ag(I) with 1 × sulfate, at a net charge of q", "what_changes": "the net charge q, by protons", "about": "These values are gathered from the members' own records, and the series may have further members that aren't given here. A pair of members is compared in the methods that have both. The methods disagree on it if two put it in opposite orders, each by more than any stated margin, and it's otherwise too close to tell if one is within that margin. Signs are counted likewise. A percentage is null where the mean size is within the margin. Agreement between methods doesn't show that they're right.", "quantities": [{"quantity": "pKa, with 12 outer waters", "methods_and_checks": ["Single points in def2-TZVPD and SMD water, with any CCSD(T) in a local approximation (DLPNO) and near its basis limit, on B3LYP-D4's structures and vibrations of the lowest forms that a learned potential proposed, at 25 °C. Any CCSD(T) has ωB97M-V's outer waters. All methods share their arrangements, which scatter by about 6 kJ/mol a solute, so small differences between members may be chance. Against 183 pKa values of complexes and oxoacids that were measured, or follow from measured constants, ωB97M-V's values with 12 outer waters were 1.6 powers of ten off on average (26% of their mean size), with a mean error of −0.3. The other methods' average misses were: PBE0-D3(BJ) 2.2, r²SCAN-D4 2.6, CCSD(T) 2.1 (on 81). Between like-charged cases that differ only in the ion or the ligand, the 1548 changes were off by 55% of their measured mean size, and 90% of the 1221 of a power of ten or more had the right sign. Within one oxidation state, the 563 changes were off by 80% of their measured mean size, and 85% of the 362 of a power of ten or more had the right sign. The check of ωB97M-V, whose marks were 2 powers of ten, 50% and 85%, was missed. "], "members": [{"member": "q = 0", "note": "[Ag(HSO₄)(H₂O)₃] ⇌ [Ag(SO₄)(H₂O)₃]⁻ + H⁺. Its record lists a doubt.", "ωB97M-V": 1.5, "PBE0-D3(BJ)": 1.8, "r²SCAN-D4": 1.0, "CCSD(T)": 2.2}, {"member": "q = −1", "note": "[Ag(SO₄)(H₂O)₃]⁻ ⇌ [Ag(SO₄)(OH)]²⁻ + 2 H₂O + H⁺. Its record lists a doubt.", "ωB97M-V": 9.6, "PBE0-D3(BJ)": 8.0, "r²SCAN-D4": 5.7, "CCSD(T)": 7.6}], "agreement": {"margin": 0.5, "all methods": {"on_each_member's_sign": {"agree": 2, "disagree": 0}, "on_each_pair's_order": {"agree": 1, "disagree": 0}}, "PBE0-D3(BJ) against ωB97M-V": {"on_each_member's_sign": {"agree": 2, "disagree": 0}, "on_each_pair's_order": {"agree": 1, "disagree": 0}, "mean_difference": -0.65, "mean_absolute_difference_as_percent_of_the_mean_size": 17.1, "mean_absolute_difference_in_changes_between_members_as_percent_of_their_mean_size": 23.5}, "r²SCAN-D4 against ωB97M-V": {"on_each_member's_sign": {"agree": 2, "disagree": 0}, "on_each_pair's_order": {"agree": 1, "disagree": 0}, "mean_difference": -2.2, "mean_absolute_difference_as_percent_of_the_mean_size": 39.6, "mean_absolute_difference_in_changes_between_members_as_percent_of_their_mean_size": 42.0}, "CCSD(T) against ωB97M-V": {"on_each_member's_sign": {"agree": 2, "disagree": 0}, "on_each_pair's_order": {"agree": 1, "disagree": 0}, "mean_difference": -0.65, "mean_absolute_difference_as_percent_of_the_mean_size": 24.3, "mean_absolute_difference_in_changes_between_members_as_percent_of_their_mean_size": 33.3}}}, {"quantity": "pKa, with no outer waters", "methods_and_checks": ["Single points in def2-TZVPD and SMD water, with any CCSD(T) in a local approximation (DLPNO) and near its basis limit, on B3LYP-D4's structures and vibrations of the lowest forms that a learned potential proposed, at 25 °C. Each species' form was chosen by ωB97M-V, allowing for outer waters, and so needn't be its lowest without them, or in another method. Against 184 pKa values of complexes and oxoacids that were measured, or follow from measured constants, ωB97M-V's values with no outer waters were 3.7 powers of ten off on average (61% of their mean size), with a mean error of −1.6. The other methods' average misses were: PBE0-D3(BJ) 3.7, r²SCAN-D4 3.6, LC-ωPBE-D3(BJ) 3.8, CCSD(T) 4.3 (on 98). Between like-charged cases that differ only in the ion or the ligand, the 1583 changes were off by 91% of their measured mean size, and 87% of the 1256 of a power of ten or more had the right sign. Within one oxidation state, the 564 changes were off by 118% of their measured mean size, and 85% of the 363 of a power of ten or more had the right sign. The check of ωB97M-V, whose marks were 2 powers of ten, 50% and 85%, was missed. "], "members": [{"member": "q = 0", "note": "[Ag(HSO₄)(H₂O)₃] ⇌ [Ag(SO₄)(H₂O)₃]⁻ + H⁺. Its record lists a doubt.", "ωB97M-V": 0.5, "PBE0-D3(BJ)": 3.3, "r²SCAN-D4": 2.0, "LC-ωPBE-D3(BJ)": 3.1, "CCSD(T)": 2.8}, {"member": "q = −1", "note": "[Ag(SO₄)(H₂O)₃]⁻ ⇌ [Ag(SO₄)(OH)]²⁻ + 2 H₂O + H⁺. Its record lists a doubt.", "ωB97M-V": 11.0, "PBE0-D3(BJ)": 12.6, "r²SCAN-D4": 11.1, "LC-ωPBE-D3(BJ)": 12.3, "CCSD(T)": 10.6}], "agreement": {"margin": 0.5, "all methods": {"on_each_member's_sign": {"agree": 1, "disagree": 0, "too_close_to_tell": 1}, "on_each_pair's_order": {"agree": 1, "disagree": 0}}, "PBE0-D3(BJ) against ωB97M-V": {"on_each_member's_sign": {"agree": 1, "disagree": 0, "too_close_to_tell": 1}, "on_each_pair's_order": {"agree": 1, "disagree": 0}, "mean_difference": 2.2, "mean_absolute_difference_as_percent_of_the_mean_size": 38.3, "mean_absolute_difference_in_changes_between_members_as_percent_of_their_mean_size": 11.4}, "r²SCAN-D4 against ωB97M-V": {"on_each_member's_sign": {"agree": 1, "disagree": 0, "too_close_to_tell": 1}, "on_each_pair's_order": {"agree": 1, "disagree": 0}, "mean_difference": 0.8, "mean_absolute_difference_as_percent_of_the_mean_size": 13.9, "mean_absolute_difference_in_changes_between_members_as_percent_of_their_mean_size": 13.3}, "LC-ωPBE-D3(BJ) against ωB97M-V": {"on_each_member's_sign": {"agree": 1, "disagree": 0, "too_close_to_tell": 1}, "on_each_pair's_order": {"agree": 1, "disagree": 0}, "mean_difference": 1.95, "mean_absolute_difference_as_percent_of_the_mean_size": 33.9, "mean_absolute_difference_in_changes_between_members_as_percent_of_their_mean_size": 12.4}, "CCSD(T) against ωB97M-V": {"on_each_member's_sign": {"agree": 1, "disagree": 0, "too_close_to_tell": 1}, "on_each_pair's_order": {"agree": 1, "disagree": 0}, "mean_difference": 0.95, "mean_absolute_difference_as_percent_of_the_mean_size": 23.5, "mean_absolute_difference_in_changes_between_members_as_percent_of_their_mean_size": 25.7}}}]}